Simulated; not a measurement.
{"formula": "Pr2Co3Ge5", "space_group": "Ibam", "property": "magnetic ground state among collinear orders", "method": {"name": "r²SCAN", "program": "our DFT code", "known_error": "On metals of V to Ni other than oxides and halides in our tests, it told rightly whether a magnet has a net moment or is an antiferromagnet in 82 of 96, made strong magnets' net moments 14% too large on average, and gave moments to 13 of 22 that have no magnetic order. Its competing phases and elements may have used any of our builds. Put on one zero, their energies agreed within 0.13 meV per atom in nine of ten, but about one magnetic run in fifty ended in another state."}, "notes": ["The moments are spins alone, and a site's is that within a sphere whose radius is about 0.4 of its atom's shortest bond.", "A label such as Co1 counts that element's sites, in the structure's order.", "Moments that are too large can reverse the polarisation's sign, as they do in iron.", "Pr is calculated as trivalent, with its 4f electrons held in the core, so their moment and levels are left out. Its PAW file is pslibrary's, regenerated with an added f projector that was set by agreement with VASP.", "r²SCAN puts the magnetic metals Cr, Fe and Co too low in energy beside many of their compounds, so one that has been made can seem unstable, most of all where that element is among its competing phases.", "In our tests r²SCAN made most magnetic metals' net moments too large, a few by over half. A weak moment can be several times too large, and even a large one may not be real."], "caution": "Some of these results are doubtful; see the notes after them.", "structure": {"cell": {"a": 9.758, "b": 11.871, "c": 5.913}, "sites": [["Pr", "8j", 0.2392, 0.3676, 0], ["Co", "4a", 0, 0, 0.25], ["Co", "8j", 0.1079, 0.6355, 0], ["Ge", "4b", 0.5, 0, 0.25], ["Ge", "8g", 0, 0.2376, 0.25], ["Ge", "8j", 0.1558, 0.0997, 0]], "relaxed_in": "r²SCAN", "starting_structure": "a calculated one from the Materials Project"}, "values": {"magnetic_order_without_4f_moments": "ferromagnetic", "kind_of_order_is_decided_in_this_method": false, "net_moment_without_4f_moments_μB_per_formula_unit": 0.91, "magnetisation_without_4f_moments_T": 0.062, "site_moments_without_4f_moments_μB": {"Co1": 1.13}, "spin_polarisation_at_fermi_level_percent_without_4f_moments": -11, "list_of_orders": [{"order": "parallel spins", "energy_meV_per_magnetic_atom": 0}, {"order": "spins opposed in none of the Co1–Co1 pairs at 2.96 Å and half at 7.68 Å", "energy_meV_per_magnetic_atom": 0.2}, {"order": "spins opposed in none of the Co1–Co1 pairs at 2.96 Å and all at 7.68 Å", "energy_meV_per_magnetic_atom": 14.9}, {"order": "spins opposed in half of the Co1–Co1 pairs at 2.96 Å and none at 7.68 Å", "energy_meV_per_magnetic_atom": 26}, {"order": "spins opposed in all of the Co1–Co1 pairs at 2.96 Å and none at 7.68 Å", "energy_meV_per_magnetic_atom": 46}]}, "measured": ["Measurements find no magnetic order, down to 2 K (quoted by Anand et al., arXiv:1206.6549, 2012). The calculation holds the 4f electrons of Pr in the core, and so leaves out their moments."], "ground_state": {"method": "r²SCAN", "program": "our DFT code", "energy_above_hull_meV_per_atom": 11}, "notes_on_the_results": {"notes": ["By their coarse meshes of k-points, the list's energies can be several meV off.", "The polarisation is averaged over about 0.1 eV, and is negative since it favours the minority spin.", "The magnetic order is undecided, since the lowest states are too close to rank with confidence. One of them has opposed spins and no net moment, and the values are for another.", "No state is clearly lower than this one, of those found from nine collinear starts. The list's distances and energies, per magnetic atom, are from rougher runs with fewer k-points, on the structure relaxed from parallel spins. With the two compared states relaxed and with the full k-points, the best other state lies 0.2 meV per magnetic atom lower. That is so slight that parallel spins are shown by convention. The list leaves out further states, from +27 up. The atoms that count as magnetic here are 1/3 of the Co."]}}